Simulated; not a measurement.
{"formula": "As2Se", "space_group": "P-3m1", "property": "electric field gradients and quadrupole couplings", "method": {"name": "r²SCAN+rVV10", "program": "dft", "known_error": "In our tests on 74 crystals, 83 quadrupole couplings of various elements lay typically 10% from the measured ones, and within 25% four times in five, though small ones can be far off."}, "notes": ["The gradients are for atoms at rest. Vzz is the tensor's principal value of largest size. A coupling is the size of eQVzz/h, for the isotope's tabulated quadrupole moment Q (Stone, IAEA, INDC(NDS)-0833, 2021). A site's number counts its element's sites in the structure's order."], "caution": "Some of these results are doubtful; see the notes after them.", "values": {"sites": {"As1": {"Vzz_1e21_V_per_m2": -8.27, "asymmetry": 0.0, "Vzz_axis": "along c", "isotope": "75As", "quadrupole_coupling_size_MHz": 62.2, "highest_NQR_line_MHz": 31.1}, "As2": {"Vzz_1e21_V_per_m2": 0.49, "asymmetry": 0.0, "Vzz_axis": "along c", "isotope": "75As", "quadrupole_coupling_size_MHz": 3.68, "highest_NQR_line_MHz": 1.84}, "As3": {"Vzz_1e21_V_per_m2": -6.89, "asymmetry": 0.0, "Vzz_axis": "along c", "isotope": "75As", "quadrupole_coupling_size_MHz": 51.8, "highest_NQR_line_MHz": 25.9}, "Se1": {"Vzz_1e21_V_per_m2": 9.75, "asymmetry": 0.0}, "Se2": {"Vzz_1e21_V_per_m2": -3.45, "asymmetry": 0.0}}}, "structure": {"cell": {"a": 3.748, "c": 16.907}, "sites": [["As", "2c", 0, 0, 0.3549], ["As", "2d", "1/3", "2/3", 0.1035], ["As", "2d", "1/3", "2/3", 0.4316], ["Se", "1a", 0, 0, 0], ["Se", "2d", "1/3", "2/3", 0.8101]], "relaxed_in": "r²SCAN+rVV10", "starting_structure": "a guess, made by putting other elements into a structure that a learned potential had relaxed, and scaling its cell"}, "ground_state": {"method": "r²SCAN+rVV10", "program": "dft", "energy_above_hull_meV_per_atom": 27, "magnetic_order": "none"}, "notes_on_the_results": {"notes": ["By Löwdin's projections, As1's p orbital along the axis of Vzz holds 1.18 electrons, and the two across it 1.00 each on average; As2's p orbital along the axis of Vzz holds 0.92 electrons, and the two across it 0.92 each on average; As3's p orbital along the axis of Vzz holds 1.15 electrons, and the two across it 1.01 each on average. These counts move charge from anions to cations, so they compare only between sites with like neighbours, and to about 0.03 electron. In our tests an imbalance of under 0.2 electron followed the gradient poorly.", "At Se1 and Se2, a coarser mesh of k-points may change the gradient by up to a quarter, or by 0.04 × 10²¹ V/m² where it is small.", "The remaining notes are on the crystal's structure and ground state.", "The ground state's bands, in r²SCAN+rVV10, touch or overlap only slightly, and that functional can close a real gap."]}, "run_times": {"this_property": ["r²SCAN+rVV10 single point with electric field gradients, 2 runs (9 atoms): 9 s (972 k-points) and 15 s (2,420 k-points) on 16 vCPUs (AMD EPYC).", "r²SCAN+rVV10 single point (9 atoms, 441 k-points): 24 s on 4 vCPUs (AMD EPYC).", "Together these used 8.0 vCPU-minutes."]}}